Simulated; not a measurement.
{"formula": "Ho3Os4Si13", "space_group": "Pm-3n", "property": "optical response and colour of a metal", "method": {"name": "r²SCAN", "program": "our DFT code", "known_error": "In our tests on 21 metals, its reflectance near 633 nm missed the measured one by 4 percentage points in the median, but by 19 to 28 in copper, TiN and AuAl₂, and in an earlier test by 38 in VN."}, "notes": ["The spectrum is that of independent particles, without local fields or spin–orbit coupling. The free electrons' damping isn't calculated, but taken as 0.1 eV. The transitions between bands are smeared by 0.1 eV, and their lifetimes, which would smooth peaks and dips, are left out.", "A reflectance is a flat surface's at normal incidence, and the colour is that of its mirror reflection in daylight. They and ε are means over polarisations. The film is free-standing and has that mean ε, and the sunlight is AM1.5G. The sphere is far smaller than the wavelength, and a value for a range is a mean over photon energy.", "The 4f electrons of Ho are held in the core, so every transition from or to them is missing.", "The lowest plasmon is taken as the first energy at which ε₁ rises through zero with an ε₂ under 2, or under 5 if that zero is sharp. The strongest peak of energy loss can lie far higher. Over 8 eV ε₁ often grazes zero, so the plasmon can be many eV wide, and another zero could have counted. Its energy hasn't been tested against measurement.", "The remaining notes are on the crystal's structure and ground state.", "Ho is calculated as trivalent, with its 4f electrons held in the core, so their moment and levels are left out. Its PAW file is pslibrary's, regenerated with an added f projector that was set by agreement with VASP.", "The ground state's values with spin–orbit coupling are our DFT code's without it, plus the changes that VASP finds in r²SCAN, since our DFT code can't add it with our PAW files that hold 4f electrons in the core."], "structure": {"cell": {"a": 8.76}, "sites": [["Ho", "6c", 0.25, 0, 0.5], ["Os", "8e", 0.25, 0.25, 0.25], ["Si", "2a", 0, 0, 0], ["Si", "24k", 0, 0.138, 0.2785]], "relaxed_in": "r²SCAN", "starting_structure": "a calculated one from the Materials Project"}, "values": {"unscreened_plasma_energy_of_free_electrons_eV": 1.91, "lowest_plasmon_eV": 19.35, "interband_onset_eV": null, "reflectance_percent": {"450 nm": 46, "550 nm": 47, "633 nm": 48, "650 nm": 48}, "permittivity_at_633_nm": {"ε1": 16, "ε2": 19}, "interband_ε2": {"0.5 eV": 35, "0.75 eV": 26, "1 eV": 19, "1.25 eV": 15, "1.5 eV": 12, "2 eV": 19, "3 eV": 17, "5 eV": 16}, "colour_CIELAB": {"L*": 74, "a*": 1, "b*": 1, "C*": 2}, "sunlight_absorbed_by_an_opaque_piece_percent": 53, "daylight_through_a_10_nm_film_percent": 23, "absorption_of_a_small_sphere_in_water_um2_per_um3": {"400 to 700 nm": 8.9, "700 to 1350 nm": 4.2}, "mean_interband_ε2_from_800_to_2500_nm": 21}, "ground_state": {"method": "r²SCAN", "program": "our DFT code", "energy_above_hull_meV_per_atom": 125, "magnetic_order_without_4f_moments": "none"}, "notes_on_the_results": {"notes": ["The mean ε₁ first rises through zero at 0.33 eV, but with an ε₂ of 44 that is too damped to count as a plasmon. The lowest zero that is sharp, or has little loss, is the plasmon at 19.35 eV.", "Up to 8 eV, the mean ε₂ of the transitions between bands has local peaks of 19 at 2.1 eV and 19 at 4.7 eV. It is already over 1 at 0.3 eV, the lowest energy that is looked at, so no onset is given. A clear window, in which it stays under 1 just above the plasmon, is looked for only where the plasmon lies under 5 eV.", "Between 0.5 and 5 eV, a small sphere of it in water absorbs with its most prominent peak at 1.44 eV, where its cross-section for each volume is 4.9 μm² per μm³ and ε is 12 + 14i. By 5 eV that cross-section has risen further, to 33. The sphere's plasmon needs ε₁ near −3.5 and a small ε₂."]}, "run_times": {"this_property": ["Our DFT code, r²SCAN single point with independent-particle optics (40 atoms, 5×5×5 k-mesh, 420 bands, k·p interpolation between the k-points): 80 s on 16 vCPUs (AMD EPYC)."]}}